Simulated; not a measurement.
{"formula": "Er4Po3S4", "space_group": "C2/m", "property": "relaxed structure and formation energy", "method": {"name": "r²SCAN+rVV10", "program": "our DFT code", "known_error": "On compounds with a large volume per atom in our tests, it missed measured formation enthalpies by 0.06 eV per atom and volumes by 1.7% on average."}, "notes": ["DFT took every step of the relaxation. No distortion of lower symmetry was looked for, except any that an order of spins or orbitals brings, so the crystal may be unstable against one.", "The values with spin–orbit coupling rest on a further run, with no atom moved. All the others leave it out. In our tests on six compounds, our DFT code and VASP differed by 0.01 eV per atom on average in the coupling's effect on the formation energy.", "The hull is built from a list of measured and predicted phases of these elements, in the same method. Most of those were relaxed by a learned potential and then loosely by DFT, which in a few left the potential's cell as it was.", "The density takes Po's mass number as 209.", "A label such as Po1 counts that element's sites, in the structure's order.", "Our list of phases has no other structure of this formula, so none was compared.", "Nearly all the compounds of Po from which the hull is built are copies of like elements' compounds, so a missing competing phase is likelier than usual.", "Er is calculated as trivalent, with its 4f electrons held in the core, so their moment and levels are left out. Its PAW file is pslibrary's, regenerated with an added f projector that was set by agreement with VASP.", "Holding 4f in the core leaves false steps in formation energy from one lanthanide to the next. The energy above the hull mostly cancels these steps. A frozen 4f shell overstates the lanthanides' contraction. In our r²SCAN tests against measured cells, insulators' volumes were typically 2% too large with Pr or Nd and 1 to 2% too small with Dy to Tm, against 0.5% too large with Y, La or Lu.", "Polonium has no stable isotope, so this crystal is radioactive.", "Without spin–orbit coupling, the gap in r²SCAN+rVV10 of a compound of Pb, Bi or Po can be far wider than the real one, as it is in PbTe and Bi₂Te₃.", "With spin–orbit coupling a gap in r²SCAN+rVV10 is usually too narrow, so it needn't be nearer the real one than the gap without.", "Its values with spin–orbit coupling are our DFT code's without it, plus the changes that VASP finds in r²SCAN, since our DFT code can't add it with our PAW files that hold 4f electrons in the core."], "structure": {"cell": {"a": 6.659, "b": 13.898, "c": 6.643, "beta": 102.54}, "sites": [["Er", "8j", 0.2357, 0.3372, 0.7423], ["Po", "2a", 0, 0, 0], ["Po", "4i", 0.3571, 0, 0.6466], ["S", "4g", 0, 0.2796, 0], ["S", "4h", 0, 0.2121, 0.5]], "relaxed_in": "r²SCAN+rVV10", "before_relaxation": {"source": "a guess, made by putting other elements into another crystal's structure, with its cell estimated from like compounds, by learned potentials and a fit to DFT's volumes", "space_group": "C2/m", "cell": {"a": 6.716, "b": 13.934, "c": 6.706, "beta": 102.63}, "sites": [["Er", "8j", 0.2394, 0.3386, 0.7438], ["Po", "2a", 0, 0, 0], ["Po", "4i", 0.366, 0, 0.6356], ["S", "4g", 0, 0.2823, 0], ["S", "4h", 0, 0.2117, 0.5]]}}, "values": {"formation_energy_eV_per_atom": -1.877, "energy_above_hull_meV_per_atom": 0, "band_gap_eV": 1.18, "gap_is_direct": true, "least_direct_gap_eV": 1.18, "density_g_per_cm3": 7.88, "volume_Å3_per_atom": 27.28, "magnetic_order_without_4f_moments": "none", "formation_energy_with_spin_orbit_eV_per_atom": -1.821, "band_gap_with_spin_orbit_eV": 0.94, "least_direct_gap_with_spin_orbit_eV": 0.94, "dimensions_of_bonding": 3, "is_polar": false, "nearest_neighbours_Å": {"Er–S": 2.64, "Po–Po": 3.0, "Er–Po": 3.14}, "neighbours": {"Er": "4 S at 2.64 to 2.72 Å and 3 Po (1 at 3.14, 1 at 3.34 and 1 at 3.39 Å) [ErS₄, all to one side, with angles of 79, 81, 102 and 148°]", "Po1": "4 Er at 3.14 Å and 2 Po at 3.69 Å", "Po2": "2 Po at 3.00 and 3.69 Å and 4 Er (2 at 3.34 and 2 at 3.39 Å)", "S1": "4 Er (2 at 2.68 and 2 at 2.71 Å)", "S2": "4 Er (2 at 2.64 and 2 at 2.72 Å)"}, "shortest_distances_of_other_pairs_Å": {"Er–Er": 3.98}, "lowest_mixture_of_other_formulas": [{"formula": "Er10Po7S10", "space_group": "P-1", "share_of_atoms": 0.982, "formation_energy_eV_per_atom": -1.907, "structure_is_by_analogy": true}, {"formula": "Po", "space_group": "P3_221", "share_of_atoms": 0.018, "formation_energy_eV_per_atom": -0.024, "lies_below_the_elements_reference": true, "structure_is_by_analogy": true}], "energy_above_that_mixture_meV_per_atom": -5}, "notes_on_the_results": {"notes": ["Through its 4 S, Er shares edges with 4 Er, and corners with 4 Er (Er–S–Er 98 to 151°). That count leaves out Po.", "The formation energy is relative to hcp Er (taken without spin, though weak 5d moments would lower that metal by about 20 meV per atom in r²SCAN with 4f frozen), simple cubic Po and orthorhombic S₈.", "The relaxed crystal is itself among the listed phases, one built by analogy with a form of Dy₄Te₃S₄.", "No moments survive from a start with parallel spins.", "The band gap is direct, at the zone-boundary point k = (0, 0, 0.5). The valence bands are as high at a point near k = (0, 0.33, 0.5), to within 0.01 eV. Here k is in the reciprocal axes of the conventional cell.", "In VASP's r²SCAN, the gap with spin–orbit coupling is 0.96 eV, against 1.19 eV without it. Its band edges weren't searched for again with spin–orbit coupling, so its gap with that may be too wide."]}, "run_times": {"relaxation_and_ground_state": ["Our DFT code, r²SCAN+rVV10 single point (11 atoms, 36 k-points, spin-polarised): 31 s on 4 vCPUs (AMD EPYC).", "Our DFT code, r²SCAN+rVV10 single point (11 atoms, 135 k-points): 14 s on 16 vCPUs (Intel Xeon).", "Our DFT code, r²SCAN+rVV10 relaxation (11 atoms, 36 k-points, 9 steps): 65 s on 16 vCPUs (Intel Xeon).", "Our DFT code, r²SCAN+rVV10 single point with band energies (11 atoms, 36 k-points, bands at 92 k-points): 21 s on 16 vCPUs (Intel Xeon).", "Our DFT code, r²SCAN+rVV10 single point with band energies, 3 runs (11 atoms, 36 k-points): from 15 s (bands at 9 k-points) to 20 s (bands at 24 k-points) on 4 vCPUs (AMD EPYC), summing to 51 s."]}}